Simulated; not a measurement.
{"formula": "Na3OCl", "space_group": "Pm-3m", "property": "point defect", "of": {"defect": "F on O's site"}, "method": {"name": "HSE06 supercell at one k-point, with the atoms held where r²SCAN left them after a search in PBEsol, and corrected for its size", "program": "VASP 6.6.1, with our DFT code for the band gap and the permittivities, and pydefect 0.10.1 for the correction"}, "notes": ["Charges from +1 to −1 were calculated, in a supercell of 50 atoms whose images lie 10.0 Å apart. There, at one mean-value k-point, away from Γ, VASP relaxed nine defect structures with PBEsol, and then, with r²SCAN, the best at each charge that the defect held. A relaxation stops, often at its first step in the second functional, once it is predicted to gain under 4 meV more in the first or 8 meV in the second, and that gain is counted. One that runs out of steps may have up to 50 meV left. The size correction (after Kumagai and Oba) uses a static permittivity of 14.5.", "Only the nearest neighbours are listed, so longer bonds may be left out.", "The remaining notes are on the crystal's structure and ground state.", "The gap in r²SCAN is typically 20 to 30% too narrow, by our tests."], "caution": "Some of these results are doubtful; see the notes after them.", "values": {"host_band_gap_eV": 3.58, "stable_charges": [1, 0], "further_charges_may_be_stable": true, "transition_levels": [{"charges": "+1/0", "above_valence_band_eV": 3.56, "below_conduction_band_eV": 0.03, "kind": "shallow donor"}]}, "structure": {"cell": {"a": 4.466}, "sites": [["Na", "3c", 0, 0.5, 0.5], ["O", "1b", 0.5, 0.5, 0.5], ["Cl", "1a", 0, 0, 0]], "relaxed_in": "r²SCAN", "starting_structure": "a measured one from the Crystallography Open Database"}, "ground_state": {"method": "r²SCAN", "program": "our DFT code", "energy_above_hull_meV_per_atom": 7, "magnetic_order": "none"}, "notes_on_the_results": {"notes": ["VASP then ran HSE06 on two of the defect's structures and on the perfect cell, with the atoms held. Those are the states that were stable in r²SCAN or might become so, and the hybrid hasn't tested any other charge. The valence-band top is the perfect cell's highest level, moved by r²SCAN's step from its k-point to the true top, and the gap of 3.6 eV is HSE06's by our DFT code.", "As the Fermi level rises through the gap, the defect's charge goes from +1 to 0. (+1/0) is shallow: no deeper state of its electron was found, and a hydrogen-like model with a calculated band mass of 0.39 free-electron masses binds it by roughly 0.025 eV. No negative state was found to be stable in the gap.", "Counting from the valence-band top, the study from r²SCAN's energies, in the same gap, has (+1/0) shallow, about 0.025 eV from the conduction-band bottom by a hydrogen-like model.", "At a charge of +1, it has 6 Na at 2.30 Å, where O had 6 Na at 2.23 Å.", "In HSE06 some of the charge is in a band at a charge of 0, so that state is left out.", "At a charge of −1 the extra electrons spread widely from each of the search's usual starting structures that settled in PBEsol, whose conduction band lies too low. So three distorted starting structures were relaxed again at a k-point where that band lies 0.96 eV higher. None gave a settled structure with those electrons localised in the gap. A DX centre isn't ruled out.", "These further numbers aren't settled. A state at a charge of 0 isn't counted, since some of the charge is in a band. If it is counted, then by HSE06's own states, at +1 and 0, (+1/0) lies 0.28 eV inside the conduction band. The energy of so spread an electron depends on the cell. At its one k-point, the perfect crystal's lowest empty level lies 0.66 eV above the conduction-band bottom, and the electron gains up to 0.15 eV by exchange with itself.", "A shallow level's depth isn't the hybrid's own, since the model takes its mass and permittivity from the study in r²SCAN. HSE06 often makes so wide a gap too narrow, by a few tenths of an eV or, in the widest, by over 2 eV, so levels may lie further from one edge or both than is given, and one just inside the true gap may be missed.", "Another form of this crystal is 3 meV per atom lower, so this one may be unstable to a distortion that this supercell can't hold."], "on_the_method": {"known_error": "Twenty donors' levels were 0.13 eV from measured ones on average, but the eight deeper than 0.1 eV were 0.3 off and the worst 1.2."}}, "run_times": {"this_property": ["Our DFT code, r²SCAN single point, 2 runs (5 atoms): 3 s (500 k-points) and 4 s (5×5×5 k-mesh) on 4 vCPUs (Intel Xeon).", "Our DFT code, HSE06 single point with band energies (5 atoms, 5×5×5 k-mesh, bands at 2 k-points): 6 s on 16 vCPUs (AMD EPYC).", "Our DFT code, r²SCAN single point with band energies (5 atoms, 256 k-points, bands at 4 k-points): 5 s on 4 vCPUs (Intel Xeon).", "Our DFT code, r²SCAN DFPT Γ-point phonons, permittivity and Born charges with their ground state (5 atoms, 256 k-points, further k-points of its own for the field's response): 31 s on 4 vCPUs (AMD EPYC).", "pydefect, finite-size charge corrections, 9 runs: 1 to 4 s each on 4 vCPUs, summing to 17 s.", "Its runs, timed or not, include those on the perfect crystal, and the semilocal search for the defect's structures."]}}